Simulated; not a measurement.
{"fragment": "CH3CH2CH2", "formula": "C3H7", "face": "RuAl(110)", "about": "Part of a network of reactions for the thermal atomic layer deposition of RuAl on itself. The slab was cut from the crystal at rev-vdW-DF2's lattice (a = 2.993 Å), and is 6.3 Å thick, with its lowest 50% of atoms held and Al and Ru outermost. In rev-vdW-DF2 its surface energy is 42% above that of the lowest face that was tried, (100), at chemical potentials midway between those of the film's equilibria with its two neighbouring solids. In rev-vdW-DF2's tests of this slab with Cl, CO and an adatom, a finer k-mesh than the energies' moved an energy of adsorption by up to 0.007 eV (0.4%), a wider cell (where the site was the same) by 0.01 eV (0.6%), and more held layers by 0.05 eV (2.7%), where the percentages are of those energies' mean size. The clean slab has no moment in rev-vdW-DF2, but r²SCAN+rVV10 has a magnetic state that is 1 meV an atom lower, which isn't used.", "method": "Plane-wave PAW DFT. rev-vdW-DF2 made the structures and vibrations, from starts that learned potentials proposed, and r²SCAN+rVV10, optB88-vdW and RPBE are single points on those structures. optB88-vdW is close kin to rev-vdW-DF2, so their agreement shows little, and RPBE has no dispersion, so it binds large fragments too weakly. A star marks what is adsorbed. Each fragment is alone in its cell on a clean face, where a film that grows is crowded and rough. Energies are electronic, with no zero-point energy unless they say so. The slab is Al32Ru32, with its lowest 32 atoms held, in a cell of 1.01 nm² by 25 Å, with a dipole correction. Its k-mesh is 2×2 shifted for structures and 3×3 for energies, which are extrapolated from a Gaussian smearing of 0.2 eV. Each energy had a search for lower electronic states. rev-vdW-DF2's also tested for a magnet, and the other methods have spin only where it found one. Free molecules and solids were relaxed in rev-vdW-DF2 too, in cells and meshes of their own, and each method has one cutoff for them and the slab. Atoms count as bonded within 1.22 times the sum of their covalent radii plus 0.1 Å, and hollows of different stacking aren't told apart. Wavenumbers are with the slab held still, so by the reduced mass the stretch of a bond to one of its atoms is too low, by up to about half where that atom is much the lighter.", "search": "The learned potential PET-MAD relaxed 112 starts, which were made by docking it at random sites. It then tried 64 changes to the lowest. Another learned potential relaxed 144 more starts. DFT relaxed 5 of the proposed structures.", "known_errors": ["Against 9 binding energies of H, O and small molecules on Ru, Rh and Ir, derived from measurements, the mean absolute error was 0.33 eV (29% of the mean size) in rev-vdW-DF2, 0.49 (43%) in r²SCAN+rVV10, 0.33 (29%) in optB88-vdW and 0.29 (25%) in RPBE. In rev-vdW-DF2, all of them were too strong. RPBE's error is mostly that of NH₃ and two alkanes, which it binds too weakly or not at all. In rev-vdW-DF2, 7 differences between them of over 0.2 eV (0.61 on average) were 25% off, and 100% had the right sign. So rev-vdW-DF2 missed our pass mark (0.2 eV and 25%, with differences under 50% off and 85% right in sign). Trends between faces are barely tested. No measured case had a halogen, a precursor or a large ligand, or was on Mo or a compound.", "A random 75 early fragments were searched again, about three times as hard and from another seed. In rev-vdW-DF2 that found a state over 0.1 eV lower (3% of a mean formation energy) in 6 of them, by at most 0.8 eV. The larger ones among them had had about 50 to 65 starts on PET-MAD, where later ones have 112."], "first_starts_that_became_something_else_on_PET-MAD": {"CH3CHCH2* + H*": 1}, "formation_energy_eV": {"reaction": "3 CH4(g) → CH3CH2CH2* + 2.5 H2(g)", "rev-vdW-DF2": 1.29, "r²SCAN+rVV10": 1.32, "optB88-vdW": 1.41, "RPBE": 2.45, "range": "1.16 eV, 72% of their mean size (0.12 eV without RPBE)", "signs": "agree"}, "in_rev-vdW-DF2": {"bonded": "C to 1 Al and 2 Ru; H to 1 Ru (×2); C to 1 Ru", "bonds_to_the_slab_Å": {"C1–Ru(s)": [2.22, 2.33], "C1–Al(s)": [2.41], "H2–Ru(s)": [1.93], "C4–Ru(s)": [2.37], "H5–Ru(s)": [1.81]}, "own_bonds_Å": {"C1–H2": 1.17, "C1–C4": 1.5, "C4–H5": 1.22, "C4–C7": 1.53}, "bader_charge_e": -0.35, "bader_charges_e": {"C1": -0.4, "C4": -0.01, "C7": 0.04}, "work_function_eV": {"clean": 4.91, "with_it": 4.2}, "d_band_centre_of_the_bonded_atoms_when_clean_eV": -0.83, "largest_move_of_a_slab_atom_Å": 0.23, "wavenumbers_cm-1": "69 96 174 184 230 289 366 474 673 732 870 1008 1023 1048 1123 1186 1206 1273 1349 1359 1436 1443 1611 1825 2261 2873 2942 2961 3011 3018", "poses_and_their_eV_above_it_on_the_structures_mesh": [["C to 1 Al and 2 Ru; H to 1 Ru (×2); C to 1 Ru", 0.0], ["C to 2 Ru; H to 1 Ru", 0.2], ["C to 1 Al and 2 Ru; H to 1 Ru", 0.24]], "structure_Å": "C1 0.00 0.00 1.75; H2 0.99 0.60 1.92; H3 -0.80 0.65 2.16; C4 0.03 -1.30 2.51; H5 -0.18 -2.28 1.83; H6 1.05 -1.54 2.86; C7 -1.01 -1.43 3.62; H8 -0.76 -0.74 4.45; H9 -2.01 -1.18 3.24; H10 -1.04 -2.45 4.02; Al(s) -1.28 0.90 -0.07; Ru(s) 1.37 0.80 0.04; Ru(s) -0.37 -1.54 0.19"}, "run_times": ["a search for a fragment's poses with the learned potential PET-MAD (74 atoms): 230 s on 16 vCPUs (AMD EPYC).", "relaxations with a learned potential, and not DFT (74 atoms): 25 s on one shared H100.", "rev-vdW-DF2 relaxation of a slab, 6 runs (64 to 74 atoms): 22 to 376 s each on 16 vCPUs (AMD EPYC, Intel Xeon).", "rev-vdW-DF2 single point on a slab, with a search for lower electronic states, 3 runs (64 to 74 atoms): 15 to 615 s each on 16 vCPUs (AMD EPYC, Intel Xeon).", "r²SCAN+rVV10 single point on a slab, with a search for lower electronic states, 2 runs (64 to 74 atoms): 189 to 202 s each on 16 vCPUs (Intel Xeon).", "optB88-vdW single point on a slab, with a search for lower electronic states, 2 runs (64 to 74 atoms): 29 to 52 s each on 16 vCPUs (AMD EPYC).", "RPBE single point on a slab, with a search for lower electronic states, 2 runs (64 to 74 atoms): 24 to 30 s each on 16 vCPUs (AMD EPYC).", "rev-vdW-DF2 force constants of an adsorbate by finite differences in the DFT code, 2 runs (74 atoms): 604 to 1,074 s each on 16 vCPUs (Intel Xeon)."]}